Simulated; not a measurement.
{"formula": "C26H16N8O4", "space_group": "P-1", "property": "orbital make-up of the electronic states", "method": {"name": "r²SCAN+rVV10, with Löwdin's projections of the states", "program": "our DFT code", "known_error": "In our tests on 61 crystals, our DFT code and VASP agreed within 0.05 eV on a centre and 1 point on a share nine times in ten, but another choice of orbitals often changes a share by 10 to 60% of itself, and typically moves a centre by 0.1 eV, or by 0.3 for an early metal's d and 0.7 for a metal's p."}, "notes": ["Our DFT code projects the states on free atoms' orbitals, made orthogonal by Löwdin's method, and our own script averages over energy, so counts and shares are approximate.", "A shell's centre is the mean energy of the middle 80% of its filled states, over all its element's atoms, and its marks are the means around their 10% and 90% points. Its count includes its share of the bonds, so a formally empty shell has one too.", "Energies are from the valence-band top, and states are counted down to −12 eV. A shell may have gaps between its marks, so its centre is a mean and needn't be a level. Weight in a distant band can pull a mark far out, and the centre too.", "The shares of the highest filled and the lowest empty state are means over any states that are degenerate with them. Those within 0.3 eV can differ, since a flatter band nearby can outweigh that state.", "The rest of the states lies in shells that aren't named, such as most elements' outer s, or in no orbital, as between the atoms."], "caution": "Some of these results are doubtful; see the notes after them.", "values": {"filled_shells": {"C 2p": {"electrons_per_atom": 2.5, "centre_eV": -5.55, "lower_mark_eV": -9.7, "upper_mark_eV": -1.5}, "H 1s": {"electrons_per_atom": 0.6, "centre_eV": -6.76, "lower_mark_eV": -10.2, "upper_mark_eV": -4.1}, "O 2p": {"electrons_per_atom": 4.6, "centre_eV": -5.5, "lower_mark_eV": -9.7, "upper_mark_eV": -2.0}, "N 2p": {"electrons_per_atom": 3.5, "centre_eV": -4.54, "lower_mark_eV": -9.9, "upper_mark_eV": -1.5}}, "shares_within_0.3_eV_of_the_valence_band_top_percent": {"C 2p": 65, "N 2p": 17, "O 2p": 17, "the rest": 1}, "shares_within_0.3_eV_of_the_conduction_band_bottom_percent": {"C 2p": 65, "N 2p": 31, "O 2p": 2, "the rest": 2}, "shares_of_the_highest_filled_state_percent": {"C 2p": 64, "N 2p": 22, "O 2p": 12, "the rest": 1}, "shares_of_the_lowest_empty_state_percent": {"C 2p": 65, "N 2p": 30, "O 2p": 3, "the rest": 3}}, "structure": {"cell": {"a": 4.58, "b": 8.926, "c": 12.251, "alpha": 91.7, "beta": 98.7, "gamma": 89.97}, "sites": [["C", "2i", 0.0098, 0.2001, 0.2081], ["C", "2i", 0.0407, 0.2786, 0.9258], ["C", "2i", 0.0254, 0.7013, 0.2623], ["C", "2i", 0.1176, 0.2744, 0.1231], ["C", "2i", 0.1256, 0.2355, 0.3164], ["C", "2i", 0.1266, 0.7751, 0.1773], ["C", "2i", 0.1477, 0.7257, 0.3718], ["C", "2i", 0.2096, 0.3994, 0.7851], ["C", "2i", 0.3454, 0.343, 0.3368], ["C", "2i", 0.3544, 0.8791, 0.1968], ["C", "2i", 0.3746, 0.833, 0.3933], ["C", "2i", 0.442, 0.4126, 0.2474], ["C", "2i", 0.4753, 0.9079, 0.3078], ["H", "2i", 0.0443, 0.1825, 0.3844], ["H", "2i", 0.1046, 0.419, 0.5843], ["H", "2i", 0.1636, 0.8821, 0.8149], ["H", "2i", 0.3324, 0.9101, 0.0446], ["H", "2i", 0.4043, 0.4284, 0.9542], ["H", "2i", 0.3479, 0.0105, 0.6731], ["H", "2i", 0.4459, 0.3769, 0.4194], ["H", "2i", 0.4754, 0.8564, 0.478], ["O", "2i", 0.0522, 0.6494, 0.4529], ["O", "2i", 0.4543, 0.9481, 0.1133], ["N", "2i", 0.0175, 0.7695, 0.9814], ["N", "2i", 0.243, 0.3821, 0.8989], ["N", "2i", 0.3376, 0.4824, 0.7219], ["N", "2i", 0.331, 0.3803, 0.141]], "relaxed_in": "r²SCAN+rVV10", "starting_structure": "a measured one from the Crystallography Open Database"}, "ground_state": {"method": "r²SCAN+rVV10", "program": "our DFT code", "energy_above_hull_meV_per_atom": 222, "magnetic_order": "none"}, "notes_on_the_results": {"notes": ["What a shell has below the lowest energy that is counted, as in the 2s bands of N, O and F, is left out, so its count can be short. That limit may run through a band here, so the marks and centres of H 1s may depend on it.", "The remaining notes are on the crystal's structure and ground state.", "Its volume ends 5% smaller than in the measured structure from which it began. The calculation leaves out thermal and zero-point expansion.", "In our tests on crystals of molecules, so narrow a gap in r²SCAN+rVV10 was typically 25 to 40% narrower than HSE06's, which may itself be too narrow."]}, "run_times": {"this_property": ["Our DFT code, r²SCAN+rVV10 single point with density of states (54 atoms, 54 k-points, 420-point k-mesh for the density of states): 1.8 min on 16 vCPUs (AMD EPYC)."]}}